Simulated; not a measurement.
{"material": "amorphous H₄₀N₃₀Si₃₀ at 2.188 g/cm³", "nominal_atomic_percent": {"H": 40.0, "N": 30.0, "Si": 30.0}, "how_its_cells_were_made": "Learned potentials (NEPs) cooled 6 melts of about 140 atoms (starting temperature 3500 to 4000 K) at 8 to 31 K/ps, at the stated density. Of several coolings of each, the amorphous one of lowest energy was annealed by the learned potential PET-MAD. The amorphous ones were 6 from the NEP fitted to PBEsol. VASP, in r²SCAN+rVV10 without spin, then relaxed each glass's atoms at 0 K. Springs hindered gas molecules from forming while it was hot. The density is an input. So fast a quench leaves far more dangling bonds than a real film has, and the composition may really crystallise or unmix.", "remarks": ["Some of these results are doubtful; see the notes after them."], "cell": "Number 5 of 6. One cell's values scatter about the glass's.", "atoms_in_the_cell": {"H": 56, "N": 42, "Si": 42}, "structure": {"method": "A learned potential's quench, last relaxed in r²SCAN+rVV10 by our DFT code.", "cubic_cell_side_angstrom": 11.146, "positions_angstrom": {"H": [[3.14, 3.72, 9.51], [11.01, 2.24, 6.04], [3.33, 6.53, 6.7], [5.21, 8.88, 3.69], [10.22, 3.02, 0.34], [9.39, 2.36, 9.49], [9.11, 0.49, 10.66], [0.88, 1.52, 1.01], [7.03, 8.03, 5.93], [4.61, 3.82, 7.59], [4.77, 1.6, 1.54], [10.23, 10.85, 2.08], [0.54, 8.63, 4.57], [8.17, 0.47, 4.07], [8.66, 2.6, 7.25], [10.27, 0.91, 8.5], [2.18, 8.56, 7.61], [7.74, 9.12, 3.97], [5.86, 11.12, 3.58], [8.16, 0.6, 6.25], [0.44, 8.94, 8.68], [10.93, 4.4, 5.45], [10.87, 10.45, 11.06], [5.86, 7.03, 2.07], [6.63, 0.01, 10.95], [10.53, 7.02, 10.19], [9.71, 7.92, 4.3], [1.94, 3.98, 4.56], [4.22, 10.4, 2.71], [11.11, 3.52, 9.04], [1.33, 11.03, 1.72], [6.58, 2.42, 5.49], [4.13, 3.98, 3.56], [9.4, 1.84, 2.32], [4.32, 4.57, 5.89], [1.53, 9.4, 10.11], [11.01, 8.57, 1.23], [1.98, 1.94, 3.28], [1.79, 6.43, 8.52], [1.75, 7.2, 4.23], [1.55, 3.57, 6.56], [7.5, 0.05, 1.78], [1.31, 7.45, 0.4], [0.77, 4.36, 10.26], [1.06, 2.45, 9.96], [2.4, 9.49, 4.03], [1.2, 6.47, 6.15], [9.66, 10.08, 4.45], [7.16, 9.08, 1.53], [0.09, 6.02, 4.05], [3.88, 5.41, 8.77], [3.1, 10.4, 5.41], [8.84, 9.55, 0.37], [5.83, 5.76, 7.29], [0.79, 10.88, 4.15], [4.04, 2.43, 5.5]], "N": [[8.88, 4.65, 9.78], [9.96, 8.24, 6.65], [6.19, 5.71, 9.87], [10.49, 6.09, 1.58], [6.81, 2.35, 2.88], [7.5, 0.98, 8.7], [3.16, 7.98, 2.21], [2.03, 5.45, 2.34], [8.16, 6.8, 0.24], [6.46, 4.79, 4.36], [9.15, 9.83, 8.73], [4.23, 6.52, 4.17], [2.92, 3.17, 0.56], [10.55, 5.65, 7.75], [0.57, 1.92, 5.39], [5.67, 7.12, 1.06], [8.8, 3.38, 4.41], [4.32, 8.83, 6.12], [11.13, 3.66, 2.96], [6.63, 8.78, 10.04], [5.57, 4.01, 0.97], [5.45, 0.4, 6.48], [3.34, 1.71, 7.9], [8.08, 6.73, 3.05], [8.46, 4.25, 1.74], [0.01, 10.39, 6.47], [2.73, 0.56, 10.49], [1.09, 5.06, 10.91], [2.74, 0.14, 5.74], [4.57, 7.73, 8.59], [8.22, 7.12, 8.45], [3.91, 9.03, 11.03], [1.92, 10.24, 1.5], [6.83, 9.65, 7.39], [9.28, 3.39, 7.16], [8.73, 5.82, 5.77], [5.05, 1.87, 10.12], [3.7, 5.94, 0.24], [6.54, 7.34, 5.36], [4.48, 10.4, 8.71], [7.56, 2.4, 0.06], [1.91, 4.17, 7.31]], "Si": [[7.06, 3.27, 1.46], [7.51, 6.16, 4.59], [9.48, 3.22, 2.83], [3.92, 1.22, 6.34], [5.15, 6.09, 8.56], [9.49, 4.27, 5.7], [7.06, 8.12, 0.43], [9.95, 4.22, 8.48], [0.35, 5.33, 2.77], [5.36, 5.52, 0.22], [7.1, 3.21, 4.35], [1.11, 5.71, 7.42], [5.16, 9.97, 7.11], [7.07, 0.26, 7.17], [7.08, 0.62, 3.07], [7.91, 6.06, 9.82], [1.82, 1.92, 11.1], [9.0, 3.17, 10.68], [2.76, 6.73, 3.29], [1.11, 2.86, 4.05], [0.22, 6.49, 0.14], [4.75, 4.92, 4.53], [4.93, 9.03, 9.65], [3.44, 7.88, 7.27], [5.06, 7.93, 4.8], [8.8, 8.43, 3.17], [3.93, 7.58, 0.8], [3.9, 0.83, 9.25], [2.46, 4.84, 0.74], [2.96, 9.62, 2.69], [1.02, 0.25, 5.52], [10.5, 9.16, 5.27], [3.27, 3.44, 8.09], [9.34, 6.74, 7.11], [6.67, 1.29, 10.21], [8.78, 5.99, 1.67], [7.73, 8.82, 8.63], [10.55, 9.43, 7.76], [9.09, 0.33, 9.2], [10.15, 9.75, 1.08], [4.54, 2.63, 0.5], [2.44, 10.08, 11.03]]}}, "density": {"method": "It's an input.", "g_per_cm3": 2.19}, "pressure": {"method": "The static pressure at that density, in r²SCAN+rVV10 by our DFT code.", "known_error": "It was within 1.5 GPa of VASP's in 19 films. It depends on the quench, and isn't a prediction of a deposited film's stress.", "gpa": 2.4}, "thermal_conductivity": {"method": "Calculated by the harmonic theory of Allen and Feldman, in r²SCAN+rVV10 without spin, by our plane-wave PAW DFT code. That relaxed the cell's atoms again at its volume, to 0.003 eV/Å, and found its force constants by perturbation theory, at 500 eV and the k-point (¼, ¼, ¼). They were interpolated to 4×4×4 wavevectors, with the long-ranged forces of the Born charges. A mode's diffusivity sums its couplings to the others by the heat flux, and we gave that sum's delta function a Gaussian's standard deviation of 1.8 meV, which is four spacings of the lower half of the modes. The modes have Bose–Einstein statistics, and the structure is frozen at every temperature. Anharmonicity, the long free paths of sound waves, any electrons' heat and a film's interfaces are left out.", "known_error": "It failed its check, and can read far too low. For 17 films of silicon nitride, silicon and carbon at room temperature, it gave a median 0.7 of the measured value, and 0.4 to 1.0 for eight in ten. It told them apart no better than one constant does. Hydrogenated silicon came out at a third of the measured value, and a bulk diamond-like carbon at under a tenth. Three carbon films read 0.8 to 1.5 at room temperature, and 0.4 to 0.9 at 100 K.", "at_300_k_w_per_m_k": 0.746, "along_x_y_and_z_at_300_k_w_per_m_k": [0.723, 0.819, 0.694], "by_temperature_w_per_m_k": {"100 K": 0.332, "150 K": 0.478, "200 K": 0.587, "250 K": 0.674, "300 K": 0.746, "400 K": 0.851, "500 K": 0.92, "600 K": 0.966}}, "dielectric_response": {"method": "Perturbation theory in r²SCAN+rVV10 by our DFT code, on a shifted 2×2×2 mesh, with the ions' part from the harmonic modes at Γ. One soft mode can dominate that part in a cell.", "known_error": "These weren't checked against measurements, and defect levels in a quenched cell's gap can inflate them. In 16 cells the electronic constant was a median 7% above that of a method in VASP, and the static one 11%.", "electronic_dielectric_constant": 3.63, "static_dielectric_constant": 6.74, "mean_born_charges_e": {"H": -0.33, "N": -2.32, "Si": 2.77}}, "notes_on_the_results": {"remarks": ["The cells together hold free molecules, which a real film might lose: 1 H4Si."]}, "run_times": ["r²SCAN+rVV10 relaxation, perturbation theory with a field and Allen–Feldman sums in our DFT code (140 atoms): 1,023 s on 16 vCPUs (AMD EPYC)."]}